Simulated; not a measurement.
{"formula": "Ca2MnAlO5", "space_group": "Ima2", "property": "surface energy and work function", "of": {"face": "(1 1 0)", "termination": "half a plane of Mn, with CaO at 0.41 Å beneath it as cut"}, "method": {"name": "r²SCAN on a slab", "program": "dft", "known_error": "In our r²SCAN tests on four faces of Fe and Ni, work functions were 0.25 to 1.0 eV too low, and Fe's mean surface energy matched measurement; other magnets' are untested."}, "notes": ["The slab was started in the crystal's magnetic order, and no other was tried at the face.", "The surface stress is rough: in our test on one face of a metal, it went from 0.8 to 1.9 N/m with the mesh and the thickness.", "The moments are sizes, for each element's outermost atoms, however deep those lie. Each is within a sphere whose radius is about 0.4 of its atom's shortest bond, so a change in that bond at the face changes the value by that alone.", "The cut leaves half of one plane on each side, and a face that ends in a whole plane can have very different values.", "The cut breaks 19.3 Ca–O (2.30 to 2.57 Å) and 7.3 Mn–O (1.91 to 2.20 Å) bonds per nm², for the two new faces together.", "The slab's atoms weren't shaken in DFT, so any distortion that orders the orbitals at the face may have been missed. In our tests with a U on six faces whose ions have a choice of orbitals, shaking lowered two surface energies, by 12 and 23%.", "The slab is bare and stoichiometric. A learned potential (PET-OMat) chose its cut and starting positions, from which r²SCAN relaxed it. A reconstruction may have been missed, and no other thickness was tried.", "The remaining notes are on the crystal's structure and ground state.", "Without a U, r²SCAN can turn an insulating oxide or halide with moments into a metal.", "r²SCAN can give a metal moments that are too large, or that the real one lacks, and can choose the wrong order."], "caution": "Some of these results are doubtful; see the notes after them.", "structure": {"cell": {"a": 14.661, "b": 5.543, "c": 5.276}, "sites": [["Ca", "8c", 0.1104, 0.0294, 0], ["Mn", "4a", 0, 0, 0.4904], ["Al", "4b", 0.25, 0.5738, 0.0318], ["O", "4b", 0.25, 0.6437, 0.3655], ["O", "8c", 0.0131, 0.7465, 0.2419], ["O", "8c", 0.1474, 0.0698, 0.4619]], "relaxed_in": "r²SCAN", "starting_structure": "a measured one from the Crystallography Open Database", "slab": {"atoms": 72, "thickness_A": 10.4, "surface_cell": {"a": 5.28, "b": 15.67, "gamma": 90.0}}}, "values": {"surface_energy_J_per_m2": 1.45, "work_function_eV": null, "tensile_surface_stress_averaged_over_directions_N_per_m": 0.2, "outer_atoms_move_out_from_slab_middle_A": {"Mn": -0.14}, "moment_within_spheres_of_topmost_atoms_μB": {"Mn": 3.53}, "their_moment_within_spheres_in_the_crystal_μB": {"Mn": 3.28}}, "ground_state": {"method": "r²SCAN", "program": "dft", "energy_above_hull_meV_per_atom": 0, "magnetic_order": "ferromagnetic", "kind_of_order_is_decided_in_this_method": false}, "notes_on_the_results": {"notes": ["The crystal has next to no gap, but the slab has one of 0.51 eV, and its Fermi level is taken at the middle of that. So its levels are unreliable, and aren't given as values.", "By its gap, even the slab's middle seems to have lost the crystal's carriers. So the surface energy and stress may depend on the slab's thickness, and needn't be a thick crystal's.", "In r²SCAN+U (U = 1.7 eV on Mn) the crystal is a metal. Here it's relaxed and cut without the U, which our slabs keep only for closed shells, or for magnets with a clear gap. The slab's d or f electrons may still have settled in other orbitals than the crystal's, which isn't checked directly.", "Another cut of this face gives 1.54 J/m², as the mean of its two sides.", "Another cut of this face gives 1.31 J/m², as the mean of its two sides.", "The remaining notes are on the crystal's structure and ground state.", "The magnetic order is undecided, since the lowest states are too close to rank with confidence.", "The gap depends on the order: in r²SCAN and on the same k-points, another state, with opposed spins and no net moment, has a gap of 0.89 eV."]}, "run_times": {"this_property": ["The learned potential PET-OMat, first guess at the structure, which DFT may not use (18 atoms): 13 s on 4 vCPUs (AMD EPYC).", "The learned potential PET-OMat, screening and relaxations of candidate slabs, 4 runs (at most 96 atoms): from 98 s (1 face) to 6.1 min (12 faces) on 16 vCPUs (AMD EPYC), summing to 13 min.", "r²SCAN relaxation in a fixed cell, 6 runs (spin-polarised, cell with vacuum): from 3.0 min (36 atoms, 49 k-points, 7 steps) to 8.4 min (72 atoms, 28 k-points, 8 steps) on 16 vCPUs (AMD EPYC), summing to 30 min.", "r²SCAN single point, 12 runs (spin-polarised): from 2.6 min (18 atoms, 980 k-points) to 6.9 min (72 atoms, 55 k-points, cell with vacuum) on 16 vCPUs (AMD EPYC), summing to 57 min.", "r²SCAN single point with band energies (72 atoms, 44 k-points, bands at 18 k-points, spin-polarised, cell with vacuum): 9.1 min on 16 vCPUs (AMD EPYC).", "Together these used 29 vCPU-hours.", "These runs were for 6 cuts of its faces together."]}}